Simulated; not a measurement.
{"title": "HF breaking the Si–Si back bond of (*Si)(*SiH)SiF₂, on Si(110), with one H on each top Si atom (after 1 HF)", "sort": "cleavage of a back bond", "process": "chemical etching, by neutral molecules or atoms in a vacuum, with no ions, light or solvent", "equation": "(*Si)(*SiH)SiF₂ + HF(g) → (*SiH)SiF₃ + *SiH", "notation": "A star marks an atom that is bound to the rest of the solid, a dot a dangling bond, and (g) one molecule or atom in the gas.", "surface": "Si(110), with one H on each top Si atom. On the reacting Si atom, F took the place of H. The surface had already been through (*Si)(*SiH)₂SiF + HF(g) → (*Si)(*SiH)SiF₂ + *SiH₂. Each earlier step gave the lowest such product that a search found, whatever its barrier.", "molecules": ["HF, hydrogen fluoride"], "series": [{"series": "A molecule breaks one of a surface atom's bonds (the proton's relay: none; the surface: Si(110), with one H on each top Si atom; the site: 1; the bond: to *Si (a back bond); the atom's end groups: F₂; the atom's bonds to the solid: 2; the earlier steps: 1 × HF)", "what_changes": "the etchant", "here": "HF"}, {"series": "A molecule breaks one of a surface atom's bonds (the etchant: HF; the surface: Si(110), with one H on each top Si atom; the site: 1; the bond: to *Si (a back bond); the atom's end groups: F₂; the atom's bonds to the solid: 2; the earlier steps: 1 × HF)", "what_changes": "the proton's relay", "here": "none"}, {"series": "A molecule breaks one of a surface atom's bonds (the etchant: HF; the proton's relay: none; the surface: Si(110), with one H on each top Si atom; the site: 1; the atom's end groups: F₂; the atom's bonds to the solid: 2; the earlier steps: 1 × HF; the kind of bond: one to the solid)", "what_changes": "the bond", "here": "to *Si (a back bond)"}, {"series": "A molecule breaks one of a surface atom's bonds (the etchant: HF; the proton's relay: none; the atom's end groups: F₂; the atom's bonds to the solid: 2; the earlier steps: 1 × HF; the kind of bond: one to the solid)", "what_changes": "the surface and its site, and where an atom has unlike bonds the one that breaks", "here": "Si(110), with one H on each top Si atom; site 1; (*Si)(*SiH)SiF₂; bond to *Si (a back bond)"}, {"series": "A molecule breaks one of a surface atom's bonds (the etchant: HF; the proton's relay: none; the surface: Si(110), with one H on each top Si atom; the site: 1; the atom's end groups at first: F; the kind of bond: one to the solid; the earlier steps' gas: HF)", "what_changes": "the number of earlier steps on that atom, and where an atom has unlike bonds the one that breaks", "here": "1, (*Si)(*SiH)SiF₂, bond to *Si (a back bond)"}, {"series": "A molecule breaks one of a surface atom's bonds (the etchant: HX; the proton's relay: none; the surface: Si(110), with one H on each top Si atom; the site: 1; the bond: to *Si (a back bond); the atom's end groups: X₂; the atom's bonds to the solid: 2; the earlier steps: 1 × HX)", "what_changes": "the halogen X", "here": "F"}], "method": {"slab": "The slab was cut from the bulk crystal, with 5 atomic layers and an H-capped back. The lowest layer and its H are held. For this record DFT relaxed all but the 24 held atoms of the slab's 86 (Si₆₀H₂₄F₂), in a periodic cell of 11.53 by 10.87 Å at 90° (1.25 nm²) that is 25 Å high. The cell's sides and the held atoms' places were set beforehand, with our DFT code, another plane-wave PAW code.", "dft": "Plane-wave PAW DFT in VASP 6.6.1, with a cutoff of 500 eV, a 2×2 mesh of k-points shifted from Γ by 0.5 and 0.5 of a step, Gaussian smearing of 0.01 eV and a dipole correction. Each gas is one molecule in a box, at the same cutoff. The PAW datasets are VASP's F_GW_new, H_GW and Si, whose projectors are applied in real space on slabs. Structures were converged on r²SCAN+rVV10's own forces, to 0.03 eV/Å unless a doubt says otherwise, by our optimiser, in which a learned potential only chooses the next point. Each energy is then a single point from a fresh start, with its total moment held at a whole number. Where a closed shell on a slab had orbitals that polarise easily, or a narrow gap, a start with opposed moments was tried too, and a triplet if that won, if the gap was narrow or, in r²SCAN+rVV10, if one atom had filled and empty levels close together. A molecule with a small gap was tried at other total moments. Other methods began from r²SCAN+rVV10's moments, and on a slab kept an open shell's total. The lowest state is given, and that search can miss a lower one. The values in HSE06-D3(BJ), rev-vdW-DF2 and RPBE are such single points on r²SCAN+rVV10's structures, and not those methods' own minima or saddles. RPBE has no dispersion term, so can put a state that dispersion binds, as it does a large adsorbed molecule, far too high. Short launches in RPBE start each run, seed its spins, and print the charges of r²SCAN+rVV10's orbitals, which they then hold still. Their energies and forces, of which VASP can warn, aren't used. HSE06's exact exchange is on VASP's coarser grid (PRECFOCK = Fast), which by an estimate puts about 1% of such cases off by 0.02 to 0.05 eV, or over 10% of a small value.", "search": "Paths were searched with the potential PET-MAD (PET-MAD-S 1.6, learned from r²SCAN without spin), with D3(BJ) added. From 1 choice of reacting atoms it relaxed 97 poses with the bonds half made, tried to climb from 3 of them to saddles, and drove the bonds from 10 other starts, and found 7 paths, repeats included. 3 of the lowest paths were then tried in DFT. The record gives one that runs downhill from the gas if there is one, and otherwise the lowest, preferring those without side reactions. Each saddle has a negative curvature in DFT, and was followed down on both sides. A lower path, or another reaction altogether, may exist. Any barrier between the gas and the path's start wasn't searched for in DFT. Beside those counts, a second search from 22 new starts, with another learned potential, offered DFT one further path. The lowest product was also sought by a second search, from new starts.", "clusters": "A value “on a cluster” is the slab's in HSE06-D3(BJ), plus the named method's less HSE06-D3(BJ)'s on H17F3Si7, which is cut from each structure around the reacting atoms, with H on its 13 cut bonds. A gas is its own cluster. Those runs are PySCF's, all-electron and scalar-relativistic (X2C), with density fitting and no counterpoise correction. The functionals are in x2c-TZVPPall with added diffuse functions, and the VV10 and rVV10 terms are evaluated on densities that were converged without them. CCSD(T) is on restricted Hartree–Fock orbitals in x2c-TZVPPall, with a frozen core, and without the empty natural orbitals that MP2 and HSE06 hardly fill. MP2 adds those orbitals and the step to x2c-QZVPPall with diffuse functions, without extrapolating. Whatever the cluster leaves out, such as most of a molecule's binding by dispersion, stays the hybrid's. As a test of the cut, the change from r²SCAN+rVV10 to HSE06-D3(BJ) in the barrier differs by 0.03 eV between cluster and slab, or 3% of that value. In six steps of deposition, ωB97M-V's values on a cluster lay a mean 0.07 eV (6%) from its values on the whole slab in our DFT code, mostly binding more, and 0.19 eV (25%) for one adsorption.", "zero_point_terms": "They are harmonic, from the vibrations of 11 atoms at and around the reacting bonds, with all the others held. DFT's are from central differences of 0.03 Å, which soften the turning of an X–H, so that a free H₂'s or HF's reads up to about 200i cm⁻¹. "}, "known_errors": ["Where 17 saddles from the same search were set against experiments, mostly for small molecules on silicon and metals, r²SCAN+rVV10's energy from the gas was off by 0.38 eV on average (70% of their mean size), and too low in 16. Against seven measured activation energies of eliminations from silanes, halodisilanes and germanes in the gas, r²SCAN+rVV10 with zero-point terms was off by 0.18 eV on average (8%), and missed our mark on the changes between like reactions (0.28 eV off, or about 100% of their mean size). On those molecules ωB97M-V (7%) and CCSD(T) (5%) met our marks. The highest step of one atom's removal didn't predict the measured activation energies of eight whole etches of Si and SiO₂, and missed our mark. Three of those, all by halogens or their atoms, had a stage for which no path to a stable product was found, and the other five were off by 0.8 eV on average (about 80%). These checks, and any counts of repeated searches, are from calculations in our DFT code, another code. The quickest 26 of 28 steps that were searched afresh in both codes had the same sort of outcome, though in one a search found only a part of the path. Their r²SCAN+rVV10 barriers and other energies differed by a mean 0.018 eV (under 2%), and by at most 0.05 eV but for two reaction energies (0.13 and 0.28 eV), whose searches probably found different products. The other 2 weren't compared.", "In a random 44 steps with a whole barrier, a harder search from another seed moved that by a mean 0.04 eV (3%), and lowered no highest saddle by over 0.05 eV, but in two it found only a barrier 0.3 or 0.5 eV (5 or 48%) higher. Of eight with a partial or stray path, it lowered one by 1.05 eV (75% of those barriers' mean). Of 11 with no barrier, it gave a saddle in one. ", "Energies are electronic ones, extrapolated to no smearing, with no zero-point, thermal or entropy terms and no spin–orbit coupling. They hold for this slab and coverage, and the slab's size wasn't varied for this case.", "A surface that earlier steps prepared may not be in its lowest form. ", "An earlier step can leave the site far uphill, by up to 4 eV on diamond and SiC and about 1 eV on H-ended (110) faces of Si and Ge. The next step can relieve that strain, which may then be half or more of its reaction energy."], "doubts": ["Some of these results are doubtful; see the notes after them."], "reacting_bonds": {"mechanism_searched": "The reacting Si atom gains F, and the Si atom from which it parts gains H.", "site_and_mechanism": "directly", "bonds_to_form": ["Si49–F87", "Si46–H88"], "bonds_to_break": ["F87–H88", "Si49–Si46"]}, "outcome": "One saddle was found on the path.", "values": [{"quantity": "barrier", "definition": "The energy of the saddle less that of the adsorbed complex. The path itself starts 0.67 eV above the latter, and no barrier between those two was calculated.", "eV": {"r²SCAN+rVV10": 1.23, "CCSD(T) on a cluster": 1.56, "HSE06-D3(BJ)": 1.38, "rev-vdW-DF2": 1.23, "RPBE": 1.38, "ωB97M-V on a cluster": 1.43}, "agreement": "The slab's 3 methods with dispersion span 0.15 eV, or 12% of r²SCAN+rVV10's value.", "zero_point_term_to_add_eV": {"r²SCAN+rVV10": -0.08}}, {"quantity": "saddle's energy from the gas", "definition": "The energy of the saddle less that of the reactants apart. It's negative where the saddle lies below the gas's level.", "eV": {"r²SCAN+rVV10": 0.93, "CCSD(T) on a cluster": 1.33, "HSE06-D3(BJ)": 1.13, "rev-vdW-DF2": 0.97, "RPBE": 1.31, "ωB97M-V on a cluster": 1.19}, "agreement": "The slab's 3 methods with dispersion agree on the sign, and span 0.20 eV, or 22% of r²SCAN+rVV10's value. RPBE, without dispersion, has the same sign as r²SCAN+rVV10.", "zero_point_term_to_add_eV": {"r²SCAN+rVV10": -0.02}}, {"quantity": "reverse barrier", "definition": "The energy of the saddle less that of the path's end.", "eV": {"r²SCAN+rVV10": 2.91, "CCSD(T) on a cluster": 3.36, "HSE06-D3(BJ)": 2.88, "rev-vdW-DF2": 2.78, "RPBE": 3.16, "ωB97M-V on a cluster": 3.22}, "agreement": "The slab's 3 methods with dispersion span 0.13 eV, or 4% of r²SCAN+rVV10's value.", "zero_point_term_to_add_eV": {"r²SCAN+rVV10": -0.05}}, {"quantity": "adsorption energy", "definition": "The energy of the adsorbed complex less that of the reactants apart. It's negative where the gas binds, before it reacts. Only places near the reacting sites were searched.", "eV": {"r²SCAN+rVV10": -0.3, "CCSD(T) on a cluster": -0.23, "HSE06-D3(BJ)": -0.25, "rev-vdW-DF2": -0.26, "RPBE": -0.07, "ωB97M-V on a cluster": -0.24}, "agreement": "The slab's 3 methods with dispersion agree on the sign, and span 0.05 eV, or 17% of r²SCAN+rVV10's value. RPBE, without dispersion, has the same sign as r²SCAN+rVV10.", "zero_point_term_to_add_eV": {"r²SCAN+rVV10": 0.06}}, {"quantity": "reaction energy", "definition": "The energy of the path's end less that of the reactants apart. It's negative where the step releases energy. The product is the minimum in which this path ends, and may not be the lowest.", "eV": {"r²SCAN+rVV10": -1.98, "CCSD(T) on a cluster": -2.03, "HSE06-D3(BJ)": -1.75, "rev-vdW-DF2": -1.81, "RPBE": -1.85, "ωB97M-V on a cluster": -2.03}, "agreement": "The slab's 3 methods with dispersion agree on the sign, and span 0.23 eV, or 12% of r²SCAN+rVV10's value. RPBE, without dispersion, has the same sign as r²SCAN+rVV10.", "zero_point_term_to_add_eV": {"r²SCAN+rVV10": 0.03}}], "rate_constants": {"about": "log₁₀ of rates in s⁻¹ over one saddle at one site, by harmonic transition-state theory. Each takes its method's energies, and r²SCAN+rVV10's quantum vibrations of the atoms that the zero-point terms cover, with those under 50 cm⁻¹ raised to that. The spread is that of the methods with dispersion. It isn't the whole error, since tunnelling, other paths, anharmonic motion and the other atoms' entropy are left out. None is given where a barrier is too low for the theory, or from a molecule that the method binds by under 3kT. They haven't been checked against measurements, and aren't rates of growth or etching.", "tables": [{"of": "From the gas over the saddle. It's for a free site and an ideal gas at 1 Torr, and holds while adsorbed molecules mostly desorb again. None is given where they would mostly fill the site.", "rates": [{"celsius": 25, "log10_per_second": {"r²SCAN+rVV10": -12.3, "CCSD(T) on a cluster": -19.2, "HSE06-D3(BJ)": -15.8, "rev-vdW-DF2": -13.0, "RPBE": -18.8, "ωB97M-V on a cluster": -16.9}, "spread_in_decades": 6.9}, {"celsius": 250, "log10_per_second": {"r²SCAN+rVV10": -5.9, "CCSD(T) on a cluster": -9.8, "HSE06-D3(BJ)": -7.9, "rev-vdW-DF2": -6.3, "RPBE": -9.6, "ωB97M-V on a cluster": -8.5}, "spread_in_decades": 3.9}, {"celsius": 600, "log10_per_second": {"r²SCAN+rVV10": -2.4, "CCSD(T) on a cluster": -4.7, "HSE06-D3(BJ)": -3.6, "rev-vdW-DF2": -2.6, "RPBE": -4.6, "ωB97M-V on a cluster": -4.0}, "spread_in_decades": 2.3}]}, {"of": "From the adsorbed complex over the saddle. The molecule can desorb instead, so this doesn't rank gases by how readily they react.", "rates": [{"celsius": 25, "log10_per_second": {"r²SCAN+rVV10": -7.6, "CCSD(T) on a cluster": -13.2, "HSE06-D3(BJ)": -10.2, "rev-vdW-DF2": -7.7, "RPBE": null, "ωB97M-V on a cluster": -11.1}, "spread_in_decades": 5.6}, {"celsius": 250, "log10_per_second": {"r²SCAN+rVV10": 0.6, "CCSD(T) on a cluster": -2.6, "HSE06-D3(BJ)": -0.9, "rev-vdW-DF2": 0.6, "RPBE": null, "ωB97M-V on a cluster": -1.4}, "spread_in_decades": 3.2}, {"celsius": 600, "log10_per_second": {"r²SCAN+rVV10": 5.0, "CCSD(T) on a cluster": null, "HSE06-D3(BJ)": null, "rev-vdW-DF2": null, "RPBE": null, "ωB97M-V on a cluster": null}}]}, {"of": "Backwards from the path's end over the saddle.", "rates": [{"celsius": 25, "log10_per_second": {"r²SCAN+rVV10": -36.5, "CCSD(T) on a cluster": -44.1, "HSE06-D3(BJ)": -36.0, "rev-vdW-DF2": -34.3, "RPBE": -40.8, "ωB97M-V on a cluster": -41.7}, "spread_in_decades": 9.8}, {"celsius": 250, "log10_per_second": {"r²SCAN+rVV10": -15.7, "CCSD(T) on a cluster": -20.0, "HSE06-D3(BJ)": -15.4, "rev-vdW-DF2": -14.4, "RPBE": -18.1, "ωB97M-V on a cluster": -18.7}, "spread_in_decades": 5.6}, {"celsius": 600, "log10_per_second": {"r²SCAN+rVV10": -4.6, "CCSD(T) on a cluster": -7.1, "HSE06-D3(BJ)": -4.4, "rev-vdW-DF2": -3.8, "RPBE": -6.0, "ωB97M-V on a cluster": -6.4}, "spread_in_decades": 3.3}]}]}, "notes": ["A separate search over sites and conformers found no product of this equation alone that lies more than 0.05 eV below this path's."], "states": {"about": "All of these are r²SCAN+rVV10's, unless a key names another method. An atom's number is its place in the cell, and a bonded neighbour is any atom within about 1.3 times the sum of the covalent radii, which at a saddle can be a mere contact. Energies count from the surface before the step, with any arriving gas far away. An imaginary wavenumber is from DFT's curvature along a direction that the optimiser's model gave, so its size is roughly a lower limit. Stiff vibrations are the harmonic ones above 1300 cm⁻¹, of the atoms around the reacting bonds alone. A slab's gap and edges are those of the whole thin slab at its k-points, surface states and underside included, so they aren't the material's own. Those points omit Γ, so they can overstate even the slab's gap, and serve only to compare states. Where a molecule has no bound empty level, its LUMO is a state of its box. The dipole is the whole cell's, and is positive where its positive end is on top. Bader's charges are left out where their basins were doubtful, and on a slab with covalent bonds between like atoms, where their signs can mislead. Hirshfeld's are on another scale, and are usually several times smaller. ", "in_order": [{"state": "the surface before the step", "is": "a minimum", "lengths_Å": {"Si49–Si46": 2.38}, "stiff_vibrations_per_cm": [2155], "bonded_neighbours_Å": {"Si46": "Si37 2.35, Si39 2.35, Si49 2.38, Si28 2.39", "Si49": "F85 1.62, F84 1.62, Si58 2.35, Si46 2.38"}, "hirshfeld_charges_e": {"Si46": 0.0, "Si49": 0.3}, "gap_eV": {"r²SCAN+rVV10": 2.05, "HSE06-D3(BJ)": 2.49}, "band_edges_from_the_vacuum_eV": {"r²SCAN+rVV10": {"highest_filled": -5.5, "lowest_empty": -3.45}, "HSE06-D3(BJ)": {"highest_filled": -5.75, "lowest_empty": -3.26}}, "dipole_e_Å": -0.15}, {"state": "the arriving gas", "is": "a molecule of HF", "lengths_Å": {"F87–H88": 0.92}, "stiff_vibrations_per_cm": [4055], "bonded_neighbours_Å": {"F87": "H88 0.92", "H88": "F87 0.92"}, "hirshfeld_charges_e": {"F87": -0.22, "H88": 0.22}, "homo_lumo_gap_eV": {"r²SCAN+rVV10": 9.72, "HSE06-D3(BJ)": 10.73}}, {"state": "the adsorbed complex", "is": "a minimum off the path, the lowest that was found with the gas whole, which may lie at another site", "energy_eV": -0.3, "lengths_Å": {"F87–H88": 0.93, "H88–F84": 1.79, "F87–F84": 2.71}, "stiff_vibrations_per_cm": [2158, 3812], "bonded_neighbours_Å": {"F84": "Si49 1.65", "F87": "H88 0.93", "H88": "F87 0.93"}, "hirshfeld_charges_e": {"F84": -0.15, "F87": -0.22, "H88": 0.14}, "gap_eV": {"r²SCAN+rVV10": 2.05, "HSE06-D3(BJ)": 2.48}, "dipole_e_Å": -0.39}, {"state": "the path's start", "is": "a minimum", "energy_eV": 0.37, "lengths_Å": {"Si49–F87": 2.62, "Si46–H88": 3.64, "F87–H88": 0.95, "Si49–Si46": 2.47}}, {"state": "the saddle", "is": "a saddle", "energy_eV": 0.93, "lengths_Å": {"Si49–F87": 1.94, "Si46–H88": 1.99, "F87–H88": 1.04, "Si49–Si46": 2.88}, "angles_deg": {"H88–F87–Si49": 85, "Si46–Si49–F87": 73, "F87–H88–Si46": 155, "Si49–Si46–H88": 47}, "imaginary_wavenumber_per_cm": 367, "stiff_vibrations_per_cm": [1999, 2143], "bonded_neighbours_Å": {"Si46": "Si39 2.35, Si28 2.39, Si37 2.40, Si49 2.88", "Si49": "F84 1.60, F85 1.61, F87 1.94, H86 1.82, Si58 2.34, Si46 2.88", "F87": "H88 1.04, Si49 1.94", "H88": "F87 1.04"}, "hirshfeld_charges_e": {"Si46": -0.03, "Si49": 0.35, "F87": -0.06, "H88": 0.09}, "gap_eV": {"r²SCAN+rVV10": 1.94, "HSE06-D3(BJ)": 2.37}, "dipole_e_Å": -0.25}, {"state": "the path's end", "is": "a minimum", "energy_eV": -1.98, "lengths_Å": {"Si49–F87": 1.59, "Si46–H88": 1.49, "F87–H88": 2.6, "Si49–Si46": 4.65}, "stiff_vibrations_per_cm": [2146, 2199], "bonded_neighbours_Å": {"Si46": "H88 1.49, Si39 2.34, Si28 2.34, Si37 2.35", "Si49": "F85 1.58, F87 1.59, F84 1.59, Si58 2.33", "F87": "Si49 1.59", "H88": "Si46 1.49"}, "hirshfeld_charges_e": {"Si46": 0.06, "Si49": 0.48, "F87": -0.17, "H88": -0.07}, "gap_eV": {"r²SCAN+rVV10": 2.11, "HSE06-D3(BJ)": 2.55}, "dipole_e_Å": -0.31}]}, "structures": {"about": "Positions in Å of the reacting groups and the atoms that hold them, with the vacuum along +z. The minima and saddles are r²SCAN+rVV10's. The slab is periodic in its plane, so two bonded atoms may be printed a cell apart.", "the path's start": "Si28 5.76 4.04 11.16; Si37 3.87 1.36 13.05; Si39 7.70 1.33 13.04; Si46 5.80 2.73 13.18; Si49 6.27 3.91 15.30; Si58 7.87 5.53 14.86; F84 7.06 2.69 16.01; F85 5.60 4.52 16.64; H86 4.96 4.96 14.50; F87 4.19 2.63 16.24; H88 4.02 1.70 16.18", "the saddle": "Si28 5.76 4.06 11.13; Si37 3.90 1.35 12.99; Si39 7.69 1.34 13.02; Si46 5.83 2.77 13.14; Si49 6.24 4.06 15.68; Si58 7.88 5.55 14.92; F84 7.11 2.84 16.25; F85 5.75 4.77 17.04; H86 5.00 5.08 14.81; F87 4.68 2.93 15.87; H88 4.83 2.72 14.86", "the path's end": "Si28 5.76 4.08 11.04; Si37 3.86 1.34 12.95; Si39 7.71 1.33 12.94; Si46 5.79 2.67 12.90; Si49 6.79 4.87 16.88; Si58 8.02 5.68 15.08; F84 7.90 4.66 17.99; F85 5.73 5.84 17.54; H86 5.02 5.05 15.17; F87 6.10 3.45 16.71; H88 5.83 3.51 14.13"}, "notes_on_the_results": {"doubts": ["The path's start lies 0.67 eV above the adsorbed complex. No path up to it was converged, so a higher saddle may lie there."]}, "run_times": ["search for the lowest product with the learned potential PET-MAD and D3(BJ), 2 runs (86 to 88 atoms): 248 to 279 s each on 16 vCPUs (AMD EPYC).", "relaxations with the learned potential PET-MAD and D3(BJ) (86 atoms): 125 s on 8 vCPUs (AMD EPYC).", "search for the step's paths with the learned potential PET-MAD and D3(BJ) (88 atoms): 1,653 s on 16 vCPUs (AMD EPYC).", "starts for a second search with the learned potential PET-MAD and D3(BJ) (88 atoms): 249 s on 8 vCPUs (AMD EPYC).", "searches for saddles and their ends with a learned potential, and not DFT (88 atoms): 30 s on one shared H100.", "single points on a second search's paths with the learned potential PET-MAD and D3(BJ) (88 atoms): 39 s on 4 vCPUs (AMD EPYC).", "first guesses at the step's saddles with the learned potential PET-MAD and D3(BJ) (88 atoms): 182 s on 16 vCPUs (Intel Xeon).", "relaxations with a learned potential, and not DFT (88 atoms): 58 s on one shared H100.", "checks of the proposed structures with the learned potential PET-MAD and D3(BJ) (88 atoms): 15 s on 8 vCPUs (AMD EPYC).", "single points of a molecule or a capped cluster in HSE06-D3(BJ), ωB97M-V, r²SCAN+rVV10, in a triple-zeta basis, in PySCF, 2 runs (2 to 25 atoms): 10 to 216 s each on 8 vCPUs (AMD EPYC).", "CCSD(T) of a molecule or a capped cluster in a triple-zeta basis, with MP2 in a quadruple-zeta one, in PySCF, 4 runs (25 to 27 atoms): 1,146 to 2,919 s each on 16 vCPUs (AMD EPYC, Intel Xeon).", "CCSD(T) of a molecule or a capped cluster in a triple-zeta basis, with MP2 in a quadruple-zeta one, in PySCF (2 atoms): 10 s on 8 vCPUs (AMD EPYC).", "single points of a molecule or a capped cluster in HSE06-D3(BJ), ωB97M-V, r²SCAN+rVV10, in a triple-zeta basis, in PySCF, 3 runs (27 atoms): 160 to 212 s each on 16 vCPUs (AMD EPYC, Intel Xeon)."]}